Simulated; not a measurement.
{"formula": "Ru6Ga5Al", "space_group": "Cmmm", "property": "Bader charges", "method": {"name": "r²SCAN, with Bader's analysis of the density", "program": "our DFT code", "known_error": "In our tests on over 100 crystals, our DFT code's and VASP's mean charges of an element differed by 0.01 e in the median, and by about 0.3 e at most, in perchlorates, where our DFT code's match a calculation with all the electrons."}, "notes": ["Sites are numbered by element in the order of the structure's list, and are given only where an element's atoms differ by 0.05 e or more.", "A Bader charge is not an oxidation state: in a salt it's usually smaller, and in an alloy it also counts how the atoms share the space.", "Our own script averages the atoms' charges, and gives any maximum of the density on a bond between two like atoms of a non-metal or metalloid to those atoms.", "Electrons between the atoms, as in an electride, count as an atom's unless the density has a maximum there."], "values": {"mean_charges_e": {"Ru": -0.8, "Ga": 0.54, "Al": 2.07}, "charges_of_unlike_sites_e": {"Ru1": -0.92, "Ru2": -0.74}, "mean_basin_volumes_Å3": {"Ru": 17.0, "Ga": 10.8, "Al": 5.0}}, "structure": {"cell": {"a": 4.238, "b": 12.716, "c": 5.984}, "sites": [["Ru", "4k", 0, 0, 0.248], ["Ru", "8n", 0, 0.3327, 0.2508], ["Ga", "2b", 0.5, 0, 0], ["Ga", "4i", 0, 0.1666, 0], ["Ga", "4j", 0, 0.1645, 0.5], ["Al", "2c", 0.5, 0, 0.5]], "relaxed_in": "r²SCAN", "starting_structure": "a calculated one from the Alexandria database"}, "ground_state": {"method": "r²SCAN", "program": "our DFT code", "energy_above_hull_meV_per_atom": 2, "magnetic_order": "none"}, "run_times": {"this_property": ["Our DFT code, r²SCAN single point with Bader charges (12 atoms, 540 k-points): 42 s on 4 vCPUs (AMD EPYC)."]}}